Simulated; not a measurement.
{"formula": "P", "space_group": "P2/m", "property": "effective masses", "method": {"name": "r²SCAN+rVV10 without spin–orbit coupling or phonons, as the bare bands' conductivity masses, averaged over each edge's carriers at 300 K", "program": "The DFT code and BoltzTraP2 26.3.1"}, "notes": ["The layers lie in the ab plane.", "A carrier's mass is the harmonic mean over directions.", "The distance to the next band is the least at one k-point, among the states within 0.1 eV of the edge.", "Coordinates of k are in the reciprocal axes of the conventional cell."], "caution": "Some of these results are doubtful; see the notes after them.", "values": {"electron_mass_mₑ": 0.12, "electron_masses_by_direction_mₑ": {"at 5° from [10−1]": 0.056, "at 8° from [101]": 0.18, "along b": 1.2}, "electron_mass_within_layers_mₑ": 0.14, "electron_density_of_states_mass_mₑ": 0.21, "effective_density_of_conduction_states_at_300_K_per_cm3": 2.5e+18, "conduction_bottom_at": "zone-boundary point k = (0, 0, 0.5)", "distance_to_the_next_conduction_band_eV": 1.66, "hole_mass_mₑ": 0.42, "hole_masses_by_direction_mₑ": {"at 5° from the normal to the bc plane": 0.17, "at 5° from c": 1.1, "along b": 1.9}, "hole_mass_within_layers_mₑ": 0.34, "hole_density_of_states_mass_mₑ": 1.4, "effective_density_of_valence_states_at_300_K_per_cm3": 4.2e+19, "valence_top_at": "near k = (0.08, 0.01, −0.2)", "distance_to_the_next_valence_band_eV": 1.36}, "measured": ["Measured on P (black phosphorus, Cmce): electron mass 0.362 m_e (single crystal, cyclotron mass, field perpendicular to ab plane, 1.3-3.2 meV, cyclotron resonance).", "Measured on P (black phosphorus, Cmce): electron mass 0.12 m_e (single crystal, cyclotron mass, field perpendicular to bc plane, 10.4 meV, cyclotron resonance).", "Measured on P (black phosphorus, Cmce): electron mass 0.38 m_e (single crystal, cyclotron mass, field perpendicular to ab plane, 10.4 meV, cyclotron resonance).", "Measured on P (black phosphorus, Cmce): electron mass 0.291 m_e (single crystal, cyclotron mass, field perpendicular to ac plane, 1.3-3.2 meV, cyclotron resonance).", "Measured on P (black phosphorus, Cmce): hole mass 0.436 m_e (single crystal, cyclotron mass, field perpendicular to ab plane, 10.4 meV, cyclotron resonance).", "Measured on P (black phosphorus, Cmce): hole mass 0.146 m_e (single crystal, cyclotron mass, field perpendicular to bc plane, 1.3-3.2 meV, cyclotron resonance).", "Measured on P (black phosphorus, Cmce): hole mass 0.222 m_e (single crystal, cyclotron mass, field perpendicular to ac plane, 1.3-3.2 meV, cyclotron resonance).", "Measured on P (black phosphorus, Cmce): hole mass 0.166 m_e (single crystal, cyclotron mass, field perpendicular to bc plane, 10.4 meV, cyclotron resonance).", "Measured on P (black phosphorus, Cmce): hole mass 0.427 m_e (single crystal, cyclotron mass, field perpendicular to ab plane, 1.3-3.2 meV, cyclotron resonance)."], "structure": {"cell": {"a": 4.509, "b": 3.294, "c": 5.604, "beta": 103.94}, "sites": [["P", "2m", 0.0298, 0, 0.306], ["P", "2n", 0.3572, 0.5, 0.3055]], "relaxed_in": "r²SCAN+rVV10", "starting_structure": "a calculated one from the Alexandria database"}, "ground_state": {"method": "r²SCAN+rVV10", "program": "dft", "energy_above_hull_meV_per_atom": 14, "magnetic_order": "none"}, "notes_on_the_results": {"notes": ["The gap of these bands, 0.11 eV, is well under HSE06's with spin–orbit coupling, 0.53, so a light band's mass is probably too light.", "The remaining notes are on the crystal's structure and ground state.", "The crystal lies 14 meV per atom above another structure of this formula, in space group P2/c.", "In r²SCAN+rVV10, a gap as narrow as this crystal's is often half the real one, or less."], "on_the_method": {"known_error": "These bands' gap is far from HSE06's, which our tests don't cover, and a light band's mass can then be off by a factor of two or more."}}, "run_times": {"this_property": ["r²SCAN+rVV10 single point with band energies, 6 runs (4 atoms, 280 k-points): from 5 s (bands at 1 k-point) to 9 s (bands at 320 k-points) on 4 vCPUs (AMD EPYC), summing to 49 s.", "BoltzTraP2, band interpolation and Boltzmann transport (4 atoms, 2 bands, 685 irreducible k-points): 11 s on 4 vCPUs (Intel Xeon).", "Together these used 4.0 vCPU-minutes."]}}